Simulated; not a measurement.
{"formula": "Li4Cr3V3O12", "space_group": "P-1", "property": "magnetic ground state among collinear orders", "method": {"name": "r²SCAN+U (U = 1 eV on Cr and 1 eV on V)", "program": "dft", "known_error": "On oxides and halides with a U in our tests, it told rightly whether a magnet has a net moment or is an antiferromagnet in 158 of 184, missed measured ordered moments by 0.3 μB on average, and gave an order to 10 of 11 that really have none. Its competing phases and elements may have used any of our builds. Put on one zero, their energies agreed within 0.13 meV per atom in nine of ten, but about one magnetic run in fifty ended in another state."}, "notes": ["The moments are spins alone, and a site's is that within a sphere whose radius is about 0.4 of its atom's shortest bond.", "A label such as Cr1 counts that element's sites, in the structure's order.", "In our tests on oxides, the gap in r²SCAN with a U missed measured ones by 0.5 eV on average, and was about as often too wide as too narrow."], "caution": "Some of these results are doubtful; see the notes after them.", "values": {"magnetic_order": "ferrimagnetic", "kind_of_order_is_decided_in_this_method": false, "net_moment_μB_per_formula_unit": 1.0, "magnetisation_T": 0.055, "site_moments_μB": {"Cr1": 2.36, "Cr2": -2.36, "V1": 1.32, "V2": 0.88}, "list_of_orders": [{"order": "spins opposed in none of the V1–V2 pairs at 2.86 Å, all of the Cr2–V1 pairs at 2.88 Å, all of the Cr2–V2 pairs at 2.89 Å and none at 5.04 Å", "energy_meV_per_magnetic_atom": -17.5}, {"order": "the ground state's order (spins opposed in none of the V1–V2 pairs at 2.86 Å, all of the Cr2–V1 pairs at 2.88 Å, all of the Cr2–V2 pairs at 2.89 Å and all at 5.04 Å)", "energy_meV_per_magnetic_atom": -17.5}, {"order": "spins opposed in none of the V1–V2 pairs at 2.86 Å, half of the Cr2–V1 pairs at 2.88 Å, half of the Cr2–V2 pairs at 2.89 Å and half at 5.04 Å", "energy_meV_per_magnetic_atom": -10.3}, {"order": "Cr opposed to V (spins opposed in none of the V1–V2 pairs at 2.86 Å, all of the Cr2–V1 pairs at 2.88 Å, all of the Cr2–V2 pairs at 2.89 Å and all at 5.04 Å)", "energy_meV_per_magnetic_atom": -4.1}, {"order": "parallel spins", "energy_meV_per_magnetic_atom": 0}, {"order": "spins opposed in all of the V1–V2 pairs at 2.86 Å, all of the Cr2–V1 pairs at 2.88 Å, half of the Cr2–V2 pairs at 2.89 Å and all at 5.04 Å", "energy_meV_per_magnetic_atom": 4.7}]}, "structure": {"cell": {"a": 5.044, "b": 5.899, "c": 7.681, "alpha": 77.89, "beta": 76.82, "gamma": 73.98}, "sites": [["Li", "2i", 0.0043, 0.1721, 0.3299], ["Li", "2i", 0.5025, 0.3337, 0.1647], ["Cr", "1a", 0, 0, 0], ["Cr", "2i", 0.0026, 0.3298, 0.6701], ["V", "1h", 0.5, 0.5, 0.5], ["V", "2i", 0.4925, 0.1707, 0.8266], ["O", "2i", 0.2336, 0.3638, 0.4221], ["O", "2i", 0.2391, 0.0158, 0.7609], ["O", "2i", 0.2583, 0.8231, 0.3967], ["O", "2i", 0.2547, 0.6937, 0.0916], ["O", "2i", 0.2621, 0.4839, 0.7391], ["O", "2i", 0.2735, 0.1407, 0.0699]], "relaxed_in": "r²SCAN+U (U = 1 eV on Cr and 1 eV on V)", "starting_structure": "a calculated one from the Materials Project"}, "ground_state": {"method": "r²SCAN+U", "program": "dft", "energy_above_hull_meV_per_atom": 61}, "notes_on_the_results": {"notes": ["By their coarse meshes of k-points, the list's energies can be several meV off.", "The magnetic order is undecided, since the lowest states are too close to rank with confidence. One of them has opposed spins and no net moment, and the values are for another. Spins are opposed in all of the Cr2–V2 pairs at 2.83 Å and in all of the Cr1–Cr2 pairs at 2.85 Å.", "This is the lowest state found from 45 collinear starts. The list's distances and energies, per Cr or V atom, are from rougher runs with fewer k-points, on the structure relaxed from parallel spins. With the two compared states relaxed and with the full k-points, this state lies 26 meV per Cr or V atom below parallel spins. The list leaves out further states, from −9.5 up.", "The electrons with a U may settle in several states, and this is the lowest that a search found in this cell."]}}